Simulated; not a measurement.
{"formula": "CsRb2EuF6", "space_group": "C2/m", "property": "electric field gradients and quadrupole couplings", "method": {"name": "r²SCAN", "program": "dft", "known_error": "In our tests on 74 crystals, none a known magnet or with a U, 83 quadrupole couplings lay typically 10% from the measured ones, but small ones can be far off, and in four salts with nearly degenerate d orbitals Fe's Mössbauer splittings were mostly 1.6 to 3 times too large."}, "notes": ["The gradients are for atoms at rest. Vzz is the tensor's principal value of largest size. A coupling is the size of eQVzz/h, for the isotope's tabulated quadrupole moment Q (Stone, IAEA, INDC(NDS)-0833, 2021). A site's number counts its element's sites in the structure's order.", "Spin–orbit coupling is left out, which can move the gradients at and beside Eu. In our tests it moved some heavy elements' by next to nothing, and Bi's in Bi₂Se₃ by over half.", "The gradients are those of the magnetic state, whose order, uneven filling of the orbitals or slight distortion can give a site a gradient or an asymmetry that the structure's symmetry forbids. Where it makes a site's atoms differ, the largest is given. An NQR line leaves out the hyperfine field of that order, which would split it.", "The remaining notes are on the crystal's structure and ground state.", "r²SCAN puts Eu's filled 4f levels too high, which narrows the gap of a compound of divalent Eu or closes it, and its volume can be 5% too small. It also binds trivalent Eu too weakly, by about 0.6 eV for each Eu atom beyond its usual error, in our test against measurement.", "Beside the open 4f shell of trivalent Ce, Eu or Yb, the gap in r²SCAN usually opens at the 4f levels, and was 4 to 8 times too narrow in our tests on five oxides.", "r²SCAN can choose the wrong magnetic order, or give one to a crystal that really has none."], "caution": "Some of these results are doubtful; see the notes after them.", "values": {"sites": {"Cs": {"Vzz_1e21_V_per_m2": -7.67, "asymmetry": 0.13, "isotope": "133Cs", "quadrupole_coupling_size_MHz": 0.636, "highest_NQR_line_MHz": 0.136}, "Rb": {"Vzz_1e21_V_per_m2": 3.57, "asymmetry": 0.99, "isotope": "87Rb", "quadrupole_coupling_size_MHz": 11.5, "highest_NQR_line_MHz": 6.64}, "Eu": {"Vzz_1e21_V_per_m2": null}, "F1": {"Vzz_1e21_V_per_m2": 1.12, "asymmetry": 0.47}, "F2": {"Vzz_1e21_V_per_m2": 0.88, "asymmetry": 0.86}}}, "structure": {"cell": {"a": 11.667, "b": 6.849, "c": 6.877, "beta": 122.86}, "sites": [["Cs", "2a", 0, 0, 0], ["Rb", "4i", 0.2454, 0, 0.7168], ["Eu", "2d", 0, 0.5, 0.5], ["F", "4i", 0.2981, 0, 0.1631], ["F", "8j", 0.0819, 0.2717, 0.375]], "relaxed_in": "r²SCAN", "starting_structure": "a calculated one from the Alexandria database"}, "ground_state": {"method": "r²SCAN", "program": "dft", "energy_above_hull_meV_per_atom": 42, "magnetic_order": "ferromagnetic", "kind_of_order_is_decided_in_this_method": false}, "notes_on_the_results": {"notes": ["In 10²¹ V/m², Vzz comes out as −3.76 (asymmetry 0.50) at Eu. That isn't given as a value, since the f shell isn't half full, and this calculation can't be relied on for which of its orbitals are filled.", "Where the asymmetry is near 1, Vzz's sign and axis say little.", "The remaining notes are on the crystal's structure and ground state.", "Its Eu has a moment of about 6 μB, which marks it as trivalent, or nearly so. The real trivalent ion has no moment in its ground state, since its orbital moment, which is left out here, cancels its spin. r²SCAN also puts its one empty majority-spin 4f level at or just above the Fermi level, which closes any real gap or makes it far too narrow.", "The magnetic order is undecided, since the lowest states are too close to rank with confidence."]}, "run_times": {"this_property": ["r²SCAN single point with electric field gradients (10 atoms, 180 k-points, spin-polarised): 13 s on 16 vCPUs (AMD EPYC)."]}}